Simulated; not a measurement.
{"formula": "Ti4WBi2", "space_group": "I4/mcm", "property": "plasma frequency and Fermi velocity", "method": {"name": "r²SCAN", "program": "The DFT code and BoltzTraP2 26.3.1", "known_error": "In our tests on 28 metals, its plasma frequencies missed the measured ones by 13% in the median and were mostly too high, most of all in the magnets Fe and FeSn, at 1.7 and 2.6 times the measured."}, "notes": ["BoltzTraP2 interpolated the bands from 6141 irreducible k-points. The sums over the Fermi surface are at 300 K, without spin–orbit coupling. The plasma frequency is Drude's, unscreened. All electrons are taken to have one mean free path λ, which isn't calculated. Correlations that make electrons heavier are left out.", "These are the figures of the magnetic order that is given, and can change much with that order."], "caution": "The crystal's structure or ground state is in some doubt; see the notes after the results.", "structure": {"cell": {"a": 10.63, "c": 5.22}, "sites": [["Ti", "16k", 0.0844, 0.203, 0], ["W", "4a", 0, 0, 0.25], ["Bi", "8h", 0.1414, 0.6414, 0]], "relaxed_in": "r²SCAN", "starting_structure": "a calculated one, made by putting other elements into a structure from the Materials Project or the Crystallography Open Database and relaxing it with the learned potential PET-OMat"}, "values": {"plasma_frequency_eV": 1.3, "rms_fermi_velocity_1e5_m_per_s": 2.01, "resistivity_times_mean_free_path_1e-16_ohm_m2": 64.1, "lowest_plasma_frequency_eV": 1.12, "highest_plasma_frequency_eV": 1.6, "resistivity_times_mean_free_path_along_best_axis_1e-16_ohm_m2": 45.0, "resistivity_times_mean_free_path_along_worst_axis_1e-16_ohm_m2": 81.5}, "ground_state": {"method": "r²SCAN", "program": "dft", "energy_above_hull_meV_per_atom": 73, "magnetic_order": "antiferromagnetic", "kind_of_order_is_decided_in_this_method": false}, "notes_on_the_results": {"notes": ["The plasma frequency is 1.12 eV in the ab plane and 1.60 along c, with a root mean square of 1.30. On their own k-mesh, these sums have 0.33 states per eV and atom at the Fermi level.", "The resistivity times λ is 81.5 × 10⁻¹⁶ Ω m² in the ab plane and 45.0 along c, with a harmonic mean of 64.1.", "The remaining notes are on the crystal's structure and ground state.", "The magnetic order is undecided, since the lowest states are too close to rank with confidence. Only some starts reach its moments, and DFT often gives such a metal moments that the real one lacks, so this one's may not be real."]}, "run_times": {"this_property": ["r²SCAN single point with band energies, 24 runs (14 atoms, 320 k-points, spin-polarised): from 44 s (bands at 69 k-points) to 1.7 min (bands at 614 k-points) on 16 vCPUs (AMD EPYC), summing to 34 min.", "BoltzTraP2, band interpolation and Boltzmann transport, 5 runs (14 atoms, 22 bands): from 4 s (69 irreducible k-points) to 38 s (2,106 irreducible k-points) on 4 vCPUs (AMD EPYC), summing to 63 s.", "BoltzTraP2, band interpolation and Boltzmann transport (14 atoms, 22 bands, 6,141 irreducible k-points): 3.3 min on 32 vCPUs (AMD EPYC).", "Together these used 11 vCPU-hours."]}}